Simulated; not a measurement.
{"formula": "MgFe3P2", "space_group": "C2/m", "property": "magnetic ground state among collinear orders", "method": {"name": "r²SCAN", "program": "dft", "known_error": "On metals of V to Ni other than oxides and halides in our tests, it told rightly whether a magnet has a net moment or is an antiferromagnet in 82 of 96, made strong magnets' net moments 14% too large on average, and gave moments to 13 of 22 that have no magnetic order. Its competing phases and elements may have used any of our builds. Put on one zero, their energies agreed within 0.13 meV per atom in nine of ten, but about one magnetic run in fifty ended in another state."}, "notes": ["The moments are spins alone, and a site's is that within a sphere whose radius is about 0.4 of its atom's shortest bond.", "A label such as Fe1 counts that element's sites, in the structure's order.", "Moments that are too large can reverse the polarisation's sign, as they do in iron.", "r²SCAN puts the magnetic metals Cr, Fe and Co too low in energy beside many of their compounds, so one that has been made can seem unstable, most of all where that element is among its competing phases.", "In our tests r²SCAN made most magnetic metals' net moments too large, a few by over half. A weak moment can be several times too large, and even a large one may not be real.", "In square sheets of Fe in tetrahedra, r²SCAN gives moments that are too large, and often a gap. Real crystals with such sheets are mostly metals, with smaller moments or, as in FeSe and LiFeAs, no magnetic order."], "caution": "Some of these results are doubtful; see the notes after them.", "values": {"magnetic_order": "ferrimagnetic", "kind_of_order_is_decided_in_this_method": true, "net_moment_μB_per_formula_unit": 0.09, "magnetisation_T": 0.013, "site_moments_μB": {"Fe1": -2.21, "Fe2": -2.5, "Fe3": -0.69, "Fe4": 2.35, "Fe5": 2.07, "P1": -0.03}, "spin_polarisation_at_fermi_level_percent": -7, "list_of_orders": [{"order": "spins opposed in none of the Fe1–Fe2 pairs at 2.45 Å, none of the Fe4–Fe5 pairs at 2.53 Å, all of the Fe2–Fe3 pairs at 2.55 Å, none of the Fe2–Fe5 pairs at 2.59 Å and all of the Fe3–Fe3 pairs at 2.63 Å", "energy_meV_per_magnetic_atom": -22}, {"order": "spins opposed in none of the Fe1–Fe2 pairs at 2.45 Å, none of the Fe4–Fe5 pairs at 2.53 Å, half of the Fe2–Fe3 pairs at 2.55 Å, half of the Fe2–Fe5 pairs at 2.59 Å and none of the Fe3–Fe3 pairs at 2.63 Å", "energy_meV_per_magnetic_atom": -15.0}, {"order": "the ground state's order (spins opposed in none of the Fe1–Fe2 pairs at 2.45 Å, none of the Fe4–Fe5 pairs at 2.53 Å, none of the Fe2–Fe3 pairs at 2.55 Å, all of the Fe2–Fe5 pairs at 2.59 Å and none of the Fe3–Fe3 pairs at 2.63 Å)", "energy_meV_per_magnetic_atom": -13.3}, {"order": "parallel spins on Fe1, Fe2, Fe4 and Fe5 with Fe3 opposed", "energy_meV_per_magnetic_atom": 0}, {"order": "spins opposed in all of the Fe1–Fe2 pairs at 2.45 Å, none of the Fe4–Fe5 pairs at 2.53 Å, none of the Fe2–Fe3 pairs at 2.55 Å, all of the Fe2–Fe5 pairs at 2.59 Å and none of the Fe3–Fe3 pairs at 2.63 Å", "energy_meV_per_magnetic_atom": 85}]}, "structure": {"cell": {"a": 14.656, "b": 3.665, "c": 8.957, "beta": 104.17}, "sites": [["Mg", "2a", 0, 0, 0], ["Mg", "4i", 0.161, 0, 0.7015], ["Fe", "2d", 0, 0.5, 0.5], ["Fe", "4i", 0.0387, 0, 0.3524], ["Fe", "4i", 0.213, 0, 0.3947], ["Fe", "4i", 0.3177, 0, 0.0228], ["Fe", "4i", 0.3806, 0, 0.7944], ["P", "4i", 0.1995, 0, 0.1473], ["P", "4i", 0.353, 0, 0.5358], ["P", "4i", 0.459, 0, 0.2086]], "relaxed_in": "r²SCAN", "starting_structure": "a calculated one from the Alexandria database"}, "ground_state": {"method": "r²SCAN", "program": "dft", "energy_above_hull_meV_per_atom": 83}, "notes_on_the_results": {"notes": ["By their coarse meshes of k-points, the list's energies can be several meV off.", "The polarisation is averaged over about 0.1 eV, and is negative since it favours the minority spin.", "Spins are parallel out to 2.49 Å, and opposed in all of the Fe3–Fe5 pairs at 2.64 Å and in none of the Fe4–Fe4 pairs at 2.66 Å.", "This is the lowest state found from 67 collinear starts. The list's distances and energies, per Fe, are from rougher runs with fewer k-points, on the structure relaxed from parallel spins. With the two compared states relaxed and with the full k-points, this state lies 40 meV per Fe below the state whose large Fe spins are parallel. The order that is lowest in the list ends 9.8 meV per Fe above this one. The list leaves out further states, from −11.9 up.", "This order ends lower than in the list, after a relaxation that strains the crystal by up to 1.6% and shifts atoms by up to 0.12 Å."]}}